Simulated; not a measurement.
{"formula": "Cu6Zn5Al", "space_group": "Cmmm", "property": "Bader charges", "method": {"name": "r²SCAN, with Bader's analysis of the density", "program": "our DFT code", "known_error": "In our tests on over 100 crystals, our DFT code's and VASP's mean charges of an element differed by 0.01 e in the median, and by about 0.3 e at most, in perchlorates, where our DFT code's match a calculation with all the electrons."}, "notes": ["Sites are numbered by element in the order of the structure's list, and are given only where an element's atoms differ by 0.05 e or more.", "A Bader charge is not an oxidation state: in a salt it's usually smaller, and in an alloy it also counts how the atoms share the space.", "Our own script averages the atoms' charges, and gives any maximum of the density on a bond between two like atoms of a non-metal or metalloid to those atoms.", "Electrons between the atoms, as in an electride, count as an atom's unless the density has a maximum there."], "values": {"mean_charges_e": {"Cu": -0.38, "Zn": 0.16, "Al": 1.49}, "charges_of_unlike_sites_e": {"Cu1": -0.49, "Cu2": -0.33}, "mean_basin_volumes_Å3": {"Cu": 13.5, "Zn": 12.2, "Al": 7.9}}, "structure": {"cell": {"a": 4.15, "b": 12.443, "c": 5.81}, "sites": [["Cu", "4k", 0, 0, 0.25], ["Cu", "8n", 0, 0.3333, 0.2501], ["Zn", "2b", 0.5, 0, 0], ["Zn", "4i", 0, 0.1669, 0], ["Zn", "4j", 0, 0.1667, 0.5], ["Al", "2c", 0.5, 0, 0.5]], "relaxed_in": "r²SCAN", "starting_structure": "a calculated one from the Alexandria database"}, "ground_state": {"method": "r²SCAN", "program": "our DFT code", "energy_above_hull_meV_per_atom": 14, "magnetic_order": "none"}, "run_times": {"this_property": ["Our DFT code, r²SCAN single point with Bader charges (12 atoms, 576 k-points): 49 s on 4 vCPUs (AMD EPYC)."]}}